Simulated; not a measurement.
{"formula": "IrSi3", "space_group": "P6_3mc", "property": "sound speeds, the Debye temperature, and rough estimates of the thermal conductivity", "method": {"name": "Christoffel's equation for sound, starting from the crystal as relaxed in PBEsol", "program": "dft", "in_general": "The elastic constants, from strained cells in the ground state's own method, give the speeds and the Debye temperature. Cahill's model gives the conductivity of a glass, and Slack's formula a rough one for the crystal, with no scattering calculated and the anharmonicity guessed from Poisson's ratio. In our test on 51 measured crystals, with r²SCAN's elastic constants, Slack's was typically off by a factor of 2.6, either way. The ground state's own program gives the stresses. Our own scripts fit the elastic constants to them, and apply the published formulas."}, "caution": "Some of these results are doubtful; see the notes after them.", "structure": {"cell": {"a": 4.745, "c": 6.292}, "sites": [["Ir", "2b", "1/3", "2/3", 0], ["Si", "6c", 0.1672, 0.8328, 0.3313]], "relaxed_in": "PBEsol", "starting_structure": "a calculated one from the Materials Project"}, "values": {"longitudinal_sound_speed_of_a_polycrystal_in_km/s": null, "shear_sound_speed_of_a_polycrystal_in_km/s": null, "Debye_mean_of_the_sound_speeds_in_km/s": null, "highest_sound_speed_in_any_direction_in_km/s": null, "lowest_sound_speed_in_any_direction_in_km/s": null, "acoustic_impedance_of_a_polycrystal_in_MRayl": null, "Debye_temperature_from_the_elastic_constants_in_K": null, "least_lattice_thermal_conductivity_at_300_K_by_Cahill's_model_in_W/(m_K)": null, "lattice_thermal_conductivity_at_300_K_by_Slack's_formula_in_W/(m_K)": null}, "notes_on_the_results": {"notes": ["Sound, from the elastic constants by the DFT code's PBEsol: there are no speeds to give.", "Stiffness: a strain of about 2% moves atoms by up to 0.40 Å, too far for the stresses to be taken as linear in it, so there are no reliable elastic constants. The crystal is very soft along that motion, or unstable. Atoms of the site Si move furthest, one of them roughly along c, under the strain ε₁ = −0.5%, ε₂ = −1.5%, ε₄ = −1.5%, ε₅ = +2.6%, ε₆ = −1.7% (x along a and y in the plane of a and b).", "A linear fit to the stresses all the same gives, in GPa, C₁₁ = 74.0, C₁₂ = 306, C₁₃ = 76.0, C₃₃ = 178, C₄₄ = 9.7 (atoms relaxed under strains of about 2%, x along a and y in the plane of a and b). By those the crystal would be mechanically unstable. These numbers may be far off, and don't count as results."]}, "run_times": {"this_calculation": ["PBEsol relaxation in a fixed cell for the elastic constants, 4 runs (8 atoms, 2,156 k-points): from 17 s (4 steps) to 7.8 min (14 steps) on 16 vCPUs, summing to 12 min."]}}